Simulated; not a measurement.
{"material": "I4/mcm V₅Si₃(110) on I4/mmm Pt₂Si(112)", "family": "joints between two conductors", "design": {"substrate": "Pt2Si", "film": "V5Si3", "fit": 1}, "method": "One abrupt interface between two stoichiometric slabs in vacuum, at 0 K, with the film strained to the substrate. Indices are on the axes of each space group's standard setting. Each crystal was relaxed beforehand in r²SCAN+rVV10 in VASP. The learned potential PET-MAD ranked its faces and endings, and with D3 chose the arrangement, and but for magnetic metals and some other magnets set the film's thinning and inner displacements and each slab's far face, which DFT holds as they are. r²SCAN+rVV10 in our DFT code (PAW, 480 eV, dipole correction) relaxed up to 6 Å on each side of the interface, and the same atoms of each slab alone, for up to three pairs of endings. The values are those of the pair with the highest work of separation less the cost of its two cuts, which is the potential's less what the bare slabs gain in DFT.", "check_against_measurements": {"summary": "The works were compared with published values for 30 pairs. The 6 pairs of solid elements, whose values rest on estimated surface energies, were 0.27 J/m² off (root mean square), but the 24 of a metal on a carbide, nitride or boride, mostly measured as liquid drops and then raised by 28% (the median by which the solid metals' calculated surface energies exceed their liquids' measured surface tensions), were 1.3 J/m² too high on average, and their differences hardly beat predicting none (1.15 against 1.26 J/m²). The work functions of 41 faces, nearly all of elements, were 0.31 eV off, and 0.11 eV too low on average. Works between other compounds, and the distance, are unchecked. About a fifth of the library was added after this comparison: most of its magnets, ordered alloys and semimetals, every crystal of over 24 atoms, and those with Pr, Nd or a noble gas.", "properties": {"work of separation": {"bar": "missed, with an error in a change of 1.18 J/m², against a bar of 0.45 and 1.44 for predicting no change", "least_change_taken_as_resolved": "1.45 J/m²"}, "contact potential": {"bar": "missed, with an error in a change of 0.41 eV, against a bar of 0.30 and 0.82 for predicting no change", "least_change_taken_as_resolved": "0.45 eV"}}}, "warnings": ["Nothing tests how far the two crystals would react in time, or whether this interface could be grown. Other faces, endings or oxygen contents can give very different values."], "substrate": {"formula": "Pt2Si", "space_group": "I4/mmm", "lattice_lengths_A": [3.938, 3.938, 5.954], "face": "(112)", "cells_in_the_ending": 1, "outer_planes_before_relaxing": "Pt₂Si, Pt₂Si at 2.0 Å", "on_the_relaxed_bare_face": "each element's outermost atom lies at a depth of 0.0 Å for Si and 0.1 Å for Pt", "bare_work_function_eV": 5.36}, "film": {"formula": "V5Si3", "space_group": "I4/mcm", "lattice_lengths_A": [9.34, 9.34, 4.69], "face": "(110)", "cells_in_the_ending": 1, "outer_planes_before_relaxing": "V₂Si, V₂ at 1.0 Å, V₂Si₂ at 2.3 Å", "on_the_relaxed_bare_face": "each element's outermost atom lies at a depth of 0.0 Å for Si and 0.1 Å for V", "note": "The lattice lengths are the unstrained crystal's, and the bare levels the strained film's.", "bare_work_function_eV": 4.28}, "fit": "3 cells of V₅Si₃(110) on 4 of Pt₂Si(112), with [1-11] along [1-31], in 90.8 Å² and 168 atoms; the film is strained by +0.7% and −2.9% in the plane and +0.8% along its normal", "values": {"work_of_separation_J_per_m2": 3.89, "shortest_distance_across_A": 2.46, "contact_potential_eV": -1.09}, "standard_errors": {}, "definitions": {"work_of_separation_J_per_m2": "The energy to part the interface into two relaxed slabs, with the film still strained.", "shortest_distance_across_A": "The shortest distance between an atom of the substrate and one of the film.", "contact_potential_eV": "The film's work function less the substrate's, on the bare faces that join."}, "search": ["the learned potential PET-MAD, with D3's dispersion, relaxed 30 placings of 3 pairs of endings, and has a work of separation of 4.19 J/m² for this one", "Pt₂Si ends, before relaxing and in one cell of its face, in Pt₂Si, Pt₂Si at 2.0 Å", "V₅Si₃ ends, before relaxing and in one cell of its face, in V₂Si, V₂ at 1.0 Å, V₂Si₂ at 2.3 Å"], "other_endings": ["in the same DFT with V₅Si₃ ending in Si, V₂Si at 1.0 Å, V₂ at 2.0 Å (the cut goes through a plane of Si₂, and leaves it partly filled, with Si), which ranks 0.47 J/m² behind: contact potential −0.54 eV and work of separation 3.51 J/m², with a bare work function of 4.82 eV for V₅Si₃ and Si–Pt nearest across (its joined cell's furthest atom, of Pt, moved 1.77 Å; less sure, for a rearranged joined cell)", "in the same DFT with V₅Si₃ ending in Si₂, V₂Si at 1.0 Å, V₂ at 2.0 Å, which ranks 1.08 J/m² behind: contact potential −0.57 eV and work of separation 2.79 J/m², with a bare work function of 4.79 eV for V₅Si₃ and Si–Pt nearest across (its joined cell's furthest atom, of Pt, moved 1.08 Å; less sure, for the start of a reaction or of mixing)"], "bonding": "shortest distance across 2.46 Å (Si–Si, the film's atom first); contacts within 1.17 times their covalent radii and 0.7 Å of both atoms' shortest: Si–Si 2.2 per nm² at 2.46–2.47 Å, Si–Pt 4.4 per nm² at 2.47–2.48 Å, V–Pt 19.8 per nm² at 2.49–3.15 Å, V–Si 13.2 per nm² at 2.49–2.80 Å", "structure": {"cell_A": [[4.076, 5.569, 0.0], [-12.229, 5.569, 0.0], [0.0, 0.0, 38.4]], "symbols": "Pt Pt Si Pt Pt Si Pt Pt Si Pt Pt Si Pt Pt Si Pt Pt Si Pt Pt Si Pt Pt Si Pt Pt Si Pt Pt Si Pt Pt Si Pt Pt Si Pt Pt Si Pt Pt Si Pt Pt Si Pt Pt Si Pt Pt Si Pt Pt Si Pt Pt Si Pt Pt Si Pt Pt Si Pt Pt Si Pt Pt Si Pt Pt Si Si Si V V Si V V V V Si Si V V Si V V Si Si V V Si V V V V Si Si V V Si V V Si Si V V Si V V V V Si Si V V Si V V Si Si V V Si V V V V Si Si V V Si V V Si Si V V Si V V V V Si Si V V Si V V Si Si V V Si V V V V Si Si V V Si V V", "substrate_atoms": 72, "positions_from_the_learned_potential_A": [[-7.78, 7.0, 7.23], [-7.78, 9.71, 7.23], [-5.74, 8.36, 7.12], [-5.75, 9.75, 9.19], [-5.75, 6.96, 9.19], [-7.79, 5.57, 9.12], [-7.82, 6.96, 11.18], [-7.82, 9.75, 11.18], [-5.78, 8.35, 11.17], [-5.78, 9.74, 13.17], [-5.76, 6.97, 13.2], [-7.82, 5.57, 13.19], [-7.86, 7.0, 15.15], [-7.72, 9.78, 15.18], [-5.79, 8.35, 15.33], [-5.9, 9.32, 17.67], [-5.87, 6.67, 17.11], [-8.26, 5.67, 17.07], [-3.7, 7.0, 7.23], [-7.78, 4.14, 7.23], [-5.74, 2.79, 7.12], [-5.75, 4.19, 9.19], [-1.67, 6.96, 9.19], [-3.71, 5.57, 9.12], [-3.74, 6.96, 11.18], [-7.82, 4.18, 11.18], [-5.78, 2.79, 11.17], [-5.8, 4.19, 13.17], [-1.76, 6.94, 13.14], [-3.76, 5.56, 13.23], [-3.74, 6.93, 15.26], [-7.94, 4.19, 15.21], [-5.84, 2.75, 15.14], [-5.92, 3.99, 17.13], [-1.5, 6.77, 17.09], [-3.71, 5.86, 17.69], [0.38, 1.43, 7.23], [0.38, 4.14, 7.23], [-9.82, 8.36, 7.12], [2.4, 4.19, 9.19], [-9.82, 6.96, 9.19], [-11.87, 5.57, 9.12], [0.33, 1.39, 11.18], [0.33, 4.18, 11.18], [-9.86, 8.35, 11.17], [2.36, 4.19, 13.17], [-9.85, 6.96, 13.16], [-11.9, 5.57, 13.2], [0.29, 1.51, 15.04], [0.24, 4.28, 15.32], [-9.87, 8.39, 15.14], [2.58, 4.39, 16.98], [-10.44, 7.35, 17.27], [-11.68, 5.39, 17.8], [0.38, 7.0, 7.23], [-3.7, 4.14, 7.23], [-1.66, 2.79, 7.12], [-1.67, 4.19, 9.19], [-1.67, 1.39, 9.19], [0.36, 5.57, 9.12], [0.33, 6.96, 11.18], [-3.74, 4.18, 11.18], [-1.71, 2.79, 11.17], [-1.73, 4.16, 13.24], [-1.73, 1.4, 13.16], [0.31, 5.53, 13.2], [0.32, 7.05, 15.04], [-3.82, 4.2, 15.23], [-1.76, 2.83, 15.37], [-2.2, 4.05, 17.51], [-1.01, 1.67, 17.5], [0.92, 6.05, 17.05], [-6.27, 9.46, 31.28], [-11.71, 5.74, 31.28], [-8.58, 9.27, 30.22], [1.47, 2.21, 30.22], [-8.31, 6.67, 30.27], [-10.22, 5.37, 29.27], [-6.4, 7.97, 29.27], [-7.62, 5.76, 27.97], [-9.0, 7.57, 27.97], [-7.87, 9.78, 27.94], [0.76, 1.7, 27.94], [-6.4, 7.97, 26.6], [-10.22, 5.36, 26.6], [-8.31, 6.67, 25.74], [1.47, 2.22, 25.63], [-8.57, 9.26, 25.63], [-11.71, 5.74, 24.63], [-6.27, 9.45, 24.62], [-7.22, 7.39, 23.66], [-9.4, 5.93, 23.66], [-9.68, 8.53, 23.53], [0.66, 1.67, 22.65], [-7.77, 9.8, 22.67], [-8.99, 7.59, 21.34], [-7.66, 5.7, 21.33], [-6.55, 7.88, 21.34], [-10.13, 5.4, 21.39], [-7.71, 9.83, 20.03], [0.6, 1.59, 19.9], [-9.63, 8.56, 19.14], [-9.39, 5.9, 19.19], [-7.31, 7.4, 19.07], [-0.84, 2.03, 31.28], [-2.2, 3.88, 31.28], [-3.14, 1.84, 30.22], [-1.25, 5.92, 30.22], [1.2, 4.81, 30.27], [-0.71, 3.51, 29.27], [-0.97, 0.55, 29.27], [1.89, 3.9, 27.97], [0.51, 5.72, 27.97], [-2.43, 2.35, 27.94], [-1.96, 5.41, 27.94], [-0.97, 0.55, 26.6], [-0.71, 3.51, 26.6], [1.2, 4.81, 25.74], [-1.25, 5.93, 25.63], [-3.14, 1.84, 25.63], [-2.2, 3.89, 24.63], [-0.84, 2.03, 24.62], [2.29, 5.55, 23.65], [0.1, 4.08, 23.61], [-0.15, 6.68, 23.52], [-2.04, 5.35, 22.63], [-2.32, 2.43, 22.64], [0.54, 5.76, 21.31], [1.86, 3.87, 21.31], [-1.05, 0.51, 21.38], [-0.59, 3.56, 21.23], [-2.28, 2.46, 19.84], [-2.13, 5.35, 19.9], [-0.17, 6.68, 19.13], [0.15, 3.99, 18.86], [2.2, 5.54, 19.24], [-3.55, 5.74, 31.28], [-4.92, 7.6, 31.28], [-5.86, 5.56, 30.22], [-8.04, 4.07, 30.22], [-5.59, 2.96, 30.27], [-3.42, 7.22, 29.27], [-3.68, 4.26, 29.27], [-0.83, 7.62, 27.97], [-6.28, 3.86, 27.97], [-5.15, 6.06, 27.94], [-4.68, 9.13, 27.94], [-3.68, 4.26, 26.6], [-3.42, 7.22, 26.6], [-5.59, 2.95, 25.74], [-8.04, 4.07, 25.63], [-5.86, 5.55, 25.63], [-4.91, 7.6, 24.63], [-3.55, 5.74, 24.62], [-4.49, 3.7, 23.63], [-2.6, 7.78, 23.64], [-6.94, 4.79, 23.53], [-4.78, 9.06, 22.67], [-5.06, 6.13, 22.65], [-6.24, 3.89, 21.29], [-0.84, 7.61, 21.3], [-3.79, 4.25, 21.33], [-3.29, 7.22, 21.34], [-5.01, 6.15, 19.91], [-4.79, 8.99, 20.09], [-7.04, 4.82, 19.1], [-2.72, 7.85, 19.1], [-4.44, 3.73, 19.08]], "relaxed_positions_A": [[-7.78, 7.0, 7.23], [-7.78, 9.71, 7.23], [-5.74, 8.36, 7.12], [-5.75, 9.75, 9.19], [-5.75, 6.96, 9.19], [-7.79, 5.57, 9.12], [-7.82, 6.96, 11.18], [-7.82, 9.75, 11.18], [-5.78, 8.35, 11.17], [-5.76, 9.75, 13.16], [-5.76, 6.97, 13.21], [-7.8, 5.58, 13.19], [-7.82, 6.97, 15.2], [-7.77, 9.74, 15.1], [-5.77, 8.36, 15.26], [-6.06, 9.6, 17.44], [-5.75, 6.93, 17.23], [-8.06, 5.55, 17.13], [-3.7, 7.0, 7.23], [-7.78, 4.14, 7.23], [-5.74, 2.79, 7.12], [-5.75, 4.19, 9.19], [-1.67, 6.96, 9.19], [-3.71, 5.57, 9.12], [-3.74, 6.96, 11.18], [-7.82, 4.18, 11.18], [-5.78, 2.79, 11.17], [-5.78, 4.18, 13.18], [-1.73, 6.95, 13.17], [-3.74, 5.56, 13.22], [-3.72, 6.93, 15.24], [-7.87, 4.16, 15.18], [-5.8, 2.76, 15.21], [-5.85, 4.23, 17.13], [-1.59, 6.82, 17.13], [-3.75, 5.63, 17.61], [0.38, 1.43, 7.23], [0.38, 4.14, 7.23], [-9.82, 8.36, 7.12], [2.4, 4.19, 9.19], [-9.82, 6.96, 9.19], [-11.87, 5.57, 9.12], [0.33, 1.39, 11.18], [0.33, 4.18, 11.18], [-9.86, 8.35, 11.17], [2.35, 4.2, 13.17], [-9.84, 6.96, 13.17], [-11.9, 5.58, 13.18], [0.31, 1.44, 15.1], [0.27, 4.21, 15.3], [-9.88, 8.38, 15.12], [2.67, 4.17, 17.1], [-10.09, 6.99, 17.11], [-11.82, 5.53, 18.02], [0.38, 7.0, 7.23], [-3.7, 4.14, 7.23], [-1.66, 2.79, 7.12], [-1.67, 4.19, 9.19], [-1.67, 1.39, 9.19], [0.36, 5.57, 9.12], [0.33, 6.96, 11.18], [-3.74, 4.18, 11.18], [-1.71, 2.79, 11.17], [-1.72, 4.16, 13.22], [-1.72, 1.4, 13.17], [0.3, 5.54, 13.21], [0.36, 6.99, 15.13], [-3.77, 4.18, 15.22], [-1.73, 2.78, 15.32], [-1.95, 4.09, 17.41], [-1.22, 1.52, 17.47], [0.78, 5.74, 17.1], [-6.38, 9.31, 31.36], [-11.82, 5.6, 31.36], [-8.69, 9.13, 30.29], [1.36, 2.07, 30.3], [-8.42, 6.53, 30.35], [-10.33, 5.22, 29.35], [-6.51, 7.83, 29.35], [-7.73, 5.62, 28.05], [-9.11, 7.43, 28.04], [-7.98, 9.63, 28.01], [0.65, 1.56, 28.02], [-6.51, 7.83, 26.68], [-10.33, 5.22, 26.68], [-8.42, 6.52, 25.82], [1.36, 2.07, 25.71], [-8.68, 9.12, 25.71], [-11.82, 5.6, 24.71], [-6.38, 9.31, 24.7], [-7.31, 7.26, 23.71], [-9.51, 5.78, 23.72], [-9.79, 8.38, 23.6], [0.55, 1.52, 22.73], [-7.89, 9.67, 22.73], [-9.1, 7.45, 21.39], [-7.75, 5.58, 21.41], [-6.63, 7.77, 21.37], [-10.23, 5.24, 21.45], [-7.86, 9.68, 20.07], [0.51, 1.5, 20.04], [-9.79, 8.37, 19.14], [-9.41, 5.76, 19.29], [-7.4, 7.31, 19.1], [-0.95, 1.89, 31.36], [-2.31, 3.74, 31.36], [-3.25, 1.7, 30.29], [-1.36, 5.78, 30.3], [1.09, 4.67, 30.35], [-0.82, 3.37, 29.35], [-1.08, 0.41, 29.35], [1.78, 3.76, 28.05], [0.4, 5.58, 28.04], [-2.54, 2.21, 28.01], [-2.07, 5.27, 28.02], [-1.08, 0.41, 26.68], [-0.82, 3.36, 26.68], [1.09, 4.67, 25.82], [-1.36, 5.79, 25.71], [-3.25, 1.7, 25.71], [-2.31, 3.74, 24.71], [-0.95, 1.89, 24.7], [2.18, 5.42, 23.72], [-0.02, 3.94, 23.69], [-0.28, 6.54, 23.6], [-2.16, 5.22, 22.72], [-2.44, 2.27, 22.72], [0.41, 5.62, 21.4], [1.75, 3.73, 21.39], [-1.18, 0.38, 21.45], [-0.72, 3.42, 21.34], [-2.37, 2.4, 19.86], [-2.25, 5.21, 19.93], [-0.24, 6.56, 19.19], [0.04, 3.87, 19.05], [2.06, 5.42, 19.29], [-3.67, 5.6, 31.36], [-5.03, 7.45, 31.36], [-5.97, 5.41, 30.29], [-8.15, 3.93, 30.3], [-5.71, 2.81, 30.35], [-3.54, 7.08, 29.35], [-3.8, 4.12, 29.35], [-0.94, 7.47, 28.05], [-6.39, 3.72, 28.04], [-5.26, 5.92, 28.01], [-4.79, 8.98, 28.02], [-3.8, 4.12, 26.68], [-3.54, 7.08, 26.68], [-5.7, 2.81, 25.82], [-8.16, 3.93, 25.71], [-5.97, 5.41, 25.71], [-5.02, 7.46, 24.71], [-3.66, 5.6, 24.7], [-4.6, 3.56, 23.69], [-2.73, 7.64, 23.69], [-7.05, 4.66, 23.61], [-4.88, 8.92, 22.73], [-5.17, 5.98, 22.72], [-6.36, 3.75, 21.39], [-0.96, 7.45, 21.38], [-3.89, 4.1, 21.38], [-3.44, 7.11, 21.39], [-5.09, 6.01, 19.92], [-4.95, 8.79, 19.92], [-7.11, 4.63, 19.21], [-2.77, 7.69, 19.15], [-4.53, 3.53, 19.12]], "largest_force_eV_per_A": 0.056}, "run_times": ["structure search with the learned potential PET-MAD and D3 (168 atoms): 235 s on 16 vCPUs (Intel Xeon).", "r²SCAN+rVV10 relaxation of a slab in our DFT code, 8 runs (72 to 168 atoms): 93 to 3,910 s each on 16 vCPUs (Intel Xeon).", "r²SCAN+rVV10 single point of a slab in our DFT code, 3 runs (168 atoms): 260 to 353 s each on 60 vCPUs (AMD EPYC, Intel Xeon).", "r²SCAN+rVV10 single point of a slab in our DFT code, 4 runs (72 to 96 atoms): 254 to 292 s each on 16 vCPUs (Intel Xeon)."]}